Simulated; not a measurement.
{"formula": "Cu6Hg3As4S12", "space_group": "R3", "property": "point defect", "of": {"defect": "Li on Hg's site"}, "method": {"name": "HSE06 supercell at one k-point, with the atoms held where r²SCAN left them after a search in PBEsol, and corrected for its size", "program": "VASP 6.6.1, with our DFT code for the band gap and the permittivities, and pydefect 0.10.1 for the correction"}, "notes": ["Charges from +1 to −1 were calculated, in a supercell of 50 atoms whose images lie 10.1 Å apart. There, at one mean-value k-point, away from Γ, VASP relaxed eight defect structures with PBEsol, and then, with r²SCAN, the best at each charge that the defect held. A relaxation stops, often at its first step in the second functional, once it is predicted to gain under 4 meV more in the first or 8 meV in the second, and that gain is counted. One that runs out of steps may have up to 50 meV left. The size correction (after Kumagai and Oba) uses a static permittivity of 15.3 to 15.5 by axis, from our DFT code's perturbation theory with r²SCAN. That functional gives this crystal a direct gap of only 0.53 eV, so the permittivity is a rough one, from a coarse k-mesh that avoids the points of high symmetry.", "Only the nearest neighbours are listed, so longer bonds may be left out.", "A shallow level's depth isn't the hybrid's own, since the model takes its mass and permittivity from the study in r²SCAN.", "The remaining notes are on the crystal's structure and ground state.", "r²SCAN puts Cu's and Ag's filled d levels too high, so such a compound's gap is typically 0.6 to 1.1 eV too narrow, and can close."], "caution": "Some of these results are doubtful; see the notes after them.", "structure": {"cell": {"a": 13.78, "c": 9.332}, "sites": [["Cu", "9b", 0.0347, 0.5964, 0], ["Cu", "9b", 0.0515, 0.1551, 0.6728], ["Hg", "9b", 0.109, 0.3638, 0.9971], ["As", "3a", 0, 0, 0.3093], ["As", "9b", 0.1698, 0.1164, 0.9906], ["S", "9b", 0.0386, 0.6099, 0.754], ["S", "9b", 0.0588, 0.1665, 0.4266], ["S", "9b", 0.11, 0.3448, 0.7197], ["S", "9b", 0.1933, 0.1295, 0.7486]], "relaxed_in": "r²SCAN", "starting_structure": "a measured one from the Crystallography Open Database"}, "values": {"host_band_gap_eV": 1.25, "stable_charges": [0, -1], "transition_levels": [{"charges": "0/-1", "above_valence_band_eV": 0.04, "below_conduction_band_eV": 1.21, "kind": "shallow acceptor"}]}, "ground_state": {"method": "r²SCAN", "program": "our DFT code", "energy_above_hull_meV_per_atom": 29, "magnetic_order": "none"}, "notes_on_the_results": {"notes": ["VASP then ran HSE06 on two of the defect's structures and on the perfect cell, with the atoms held. Those are the states that were stable in r²SCAN or might become so, and the hybrid hasn't tested any other charge. The valence-band top is the perfect cell's highest level, moved by r²SCAN's step from its k-point to the true top, and the gap of 1.2 eV is HSE06's by our DFT code. These values leave out spin–orbit coupling, which hardly changes the ground state's gap.", "As the Fermi level rises through the gap, the defect's charge goes from 0 to −1. (0/−1) is shallow: no deeper state of its hole was found, and a hydrogen-like model with a calculated band mass of 0.71 free-electron masses binds it by roughly 0.041 eV. No positive state was found to be stable in the gap.", "Counting from the valence-band top, the study from r²SCAN's energies, in the same gap, has (0/−1) shallow, about 0.041 eV from the valence-band top by a hydrogen-like model.", "At a charge of −1, it has 4 S at 2.43 to 2.51 Å, where Hg had 4 S at 2.54 to 2.60 Å.", "In HSE06 some of the charge is in a band at a charge of 0, so that state is left out.", "These further numbers aren't settled. A state at a charge of 0 isn't counted, since some of the charge is in a band. If it is counted, then by HSE06's own states, at 0 and −1, (0/−1) lies 0.05 eV above the valence-band top. The energy of so spread a hole depends on the cell. At its one k-point, the perfect crystal's highest filled level lies 0.23 eV below the valence-band top, and the hole gains up to 0.13 eV by exchange with itself."], "on_the_method": {"known_error": "Only two deep acceptors' levels were checked, which were 0.06 and 0.13 eV deeper than measured."}}, "run_times": {"this_property": ["Our DFT code, HSE06 single point with band energies (25 atoms, 28 k-points, bands at 2 k-points): 4.8 min on 16 vCPUs (AMD EPYC).", "Our DFT code, r²SCAN single point with band energies (25 atoms, 54 k-points, bands at 4 k-points): 15 s on 16 vCPUs (AMD EPYC).", "Our DFT code, r²SCAN DFPT permittivity and Born charges with their ground state (25 atoms, 3×3×3 k-mesh): 11 min on 16 vCPUs (AMD EPYC).", "Our DFT code, r²SCAN DFPT Γ-point phonons with their ground state (25 atoms, 3×3×3 k-mesh): 2.9 min on 16 vCPUs (AMD EPYC).", "pydefect, finite-size charge corrections, 8 runs: 2 to 3 s each on 4 vCPUs, summing to 20 s.", "Its runs, timed or not, include those on the perfect crystal, and the semilocal search for the defect's structures."]}}